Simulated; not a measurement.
{"formula": "BaPdTeO6", "space_group": "P312", "property": "point defect", "of": {"defect": "Sb on Te's site"}, "method": {"name": "r²SCAN supercell at one k-point, searched from several starting structures in PBEsol, corrected for its size, and set against HSE06's band edges", "program": "VASP 6.6.1, with our DFT code for the band edges and the permittivity, and pydefect 0.10.1 for the correction", "known_error": "Twenty-four acceptors' levels were 0.26 eV from measured ones on average, and mostly too deep; formation energies were 0.5 eV off for Schottky and Frenkel pairs, nearly all in halides, and a like calculation of neutral oxygen vacancies was 0.8 eV off."}, "notes": ["Charges from +1 to −1 were calculated, in a supercell of 72 atoms whose images lie 10.4 Å apart. There, at one mean-value k-point, away from Γ, VASP relaxed nine defect structures with PBEsol, and then, with r²SCAN, the best at each charge that the defect held. A relaxation stops, often at its first step in the second functional, once it is predicted to gain under 4 meV more in the first or 8 meV in the second, and that gain is counted. One that runs out of steps may have up to 50 meV left. The size correction (after Kumagai and Oba) uses a static permittivity of 7.7 to 11.4 by axis.", "Only the nearest neighbours are listed, so longer bonds may be left out. In such a compound of Pd, HSE06's gap may be too wide as well as too narrow, and the levels' depths err with it. The edges' error also passes into the formation energies of charged states, and of those with a shallow or localised carrier.", "The remaining notes are on the crystal's structure and ground state.", "In our tests on compounds of Rh, Ir, Pd, Pt or Au with oxygen or a halogen, the gap in r²SCAN was typically 30 to 50% narrower than HSE06's, which may itself be too wide."], "caution": "Some of these results are doubtful; see the notes after them.", "values": {"host_band_gap_eV": 3.32, "stable_charges": [0, -1], "transition_levels": [{"charges": "0/-1", "above_valence_band_eV": 1.28, "below_conduction_band_eV": 2.03}], "formation_energy_with_fermi_level_at_valence_band_top_eV": {"0": 1.8, "-1": 3.08}, "formation_energy_with_fermi_level_in_mid_gap_eV": 1.43, "growth_for_these_energies": {"chemical_potentials_from_elements_at_0_K_eV": {"Sb": -4.08, "Te": -2.65}, "in_equilibrium_with": ["solid BaTeO₄ from the Materials Project", "solid PdO from the Materials Project", "solid BaSb₂O₆ from the Materials Project", "solid Ba₃Te₂O₉ from the Materials Project"]}, "unpaired_electrons": {"0": 1, "-1": 0}, "capture_of_a_carrier": {"charge_before": 0, "captures": "electron", "zero_phonon_line_eV": 2.03, "relaxation_energy_eV": 0.33, "mean_phonon_energy_meV": 54, "huang_rhys_factor": 6.1, "classical_barrier_to_nonradiative_capture_eV": 2.22, "emission_peak_if_radiative_eV": 1.71, "emission_width_at_300_K_eV": 0.35}}, "structure": {"cell": {"a": 5.22, "c": 5.841}, "sites": [["Ba", "1a", 0, 0, 0], ["Pd", "1d", "1/3", "2/3", 0.5], ["Te", "1f", "2/3", "1/3", 0.5], ["O", "6l", 0.3798, 0.0095, 0.6873]], "relaxed_in": "r²SCAN", "starting_structure": "a calculated one from the Alexandria database"}, "ground_state": {"method": "r²SCAN", "program": "our DFT code", "energy_above_hull_meV_per_atom": 0, "magnetic_order": "none"}, "notes_on_the_results": {"notes": ["Aligned by the mean electrostatic potential, HSE06's valence-band top lies 0.96 eV below r²SCAN's, and its conduction-band bottom 0.40 eV above r²SCAN's, whose gap is 1.97 eV with the supercell's settings. These values leave out spin–orbit coupling, which narrows the ground state's gap by 0.05 eV. Unless it is said below, a deep level stays put while those edges move, so its depth changes by that edge's shift.", "At a charge of −1, it has 6 O at 1.99 Å, where Te had 6 O at 1.94 Å. At a charge of 0, with one unpaired electron, it has 6 O at 1.99 Å, where Te had 6 O at 1.94 Å.", "By these energies the crystal can't form from O₂ at 1000 K and 1 bar (−1.10 eV for O), so the growth that needs the least of that gas is taken, whether or not it is the best.", "At a charge of 0 the defect can capture an electron from the conduction-band bottom, which frees 2.03 eV. The atoms then move, by 1.2 amu^½ Å in mass-weighted distance, and give 0.33 eV to phonons, so the emission peaks at 1.71 eV. Of that relaxation, 0.22 eV is the correction for the cell's size, mostly for the ions' polarisation beyond it. The motion and its forces are only those within the cell. By the forces that set off that motion, the phonons' mean energy is 54 meV, and so the Huang–Rhys factor is 6.1. That makes the band 0.31 eV wide at half its height in the cold, and 0.35 eV at 300 K. The two states' parabolas cross 2.2 eV up, which is the classical barrier to capture without light. Any error in HSE06's gap passes into these energies. Stiff modes rule the phonons' mean energy, so the Huang–Rhys factor is a lower bound. The electron is taken from its band's edge, though by this method it first traps itself in this crystal, by 0.69 eV, which would lower the zero-phonon line by as much. In our tests in GaN, this method's emission peaks were 0.15 to 0.9 eV too low.", "With the Fermi level at the valence-band top, the formation energy is 2.88 eV at a charge of +1. By these runs that charge is never stable, and in a larger cell the defect may not keep it.", "With the Fermi level less than 0.23 eV below the conduction-band bottom its energy is below zero, so it would form until it had pushed the Fermi level back."]}, "run_times": {"this_property": ["Our DFT code, r²SCAN single point (9 atoms, 81 k-points): 12 s on 4 vCPUs (Intel Xeon).", "Our DFT code, HSE06 single point with band energies (9 atoms, 81 k-points, bands at 1 k-point): 19 s on 16 vCPUs (AMD EPYC).", "Our DFT code, r²SCAN single point with band energies (9 atoms, 180 k-points, bands at 4 k-points): 16 s on 4 vCPUs (Intel Xeon).", "Our DFT code, r²SCAN DFPT Γ-point phonons, permittivity and Born charges with their ground state (9 atoms, 5×5×5 k-mesh, further k-points of its own for the field's response): 25 s on 16 vCPUs (AMD EPYC).", "pydefect, finite-size charge corrections, 18 runs: 2 to 3 s each on 4 vCPUs (Intel Xeon), summing to 37 s.", "Its runs, timed or not, include those on the perfect crystal, and any on an element, but not those behind its hull of competing phases."]}}